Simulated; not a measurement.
{"formula": "NiRhCu6", "space_group": "Amm2", "property": "relaxed structure and formation energy", "method": {"name": "r²SCAN", "program": "dft", "known_error": "On alloys and other crystals with few anions or none in our tests, it missed measured formation enthalpies by 0.05 eV per atom and volumes by 1.5% on average. Its competing phases and elements may have used any of our builds. Put on one zero, their energies agreed within 0.13 meV per atom in nine of ten, but about one magnetic run in fifty ended in another state."}, "notes": ["A learned potential took the relaxation's first steps, and DFT finished it. No distortion of lower symmetry was looked for, except any that an order of spins or orbitals brings, so the crystal may be unstable against one.", "The hull is built from a list of measured and predicted phases of these elements, in the same method. Most of those were relaxed by a learned potential and then loosely by DFT, which in a few left the potential's cell as it was.", "In our tests the cohesive energies of 22 transition metals missed by 0.4 eV per atom on average, and a compound carries its elements' errors in proportion.", "The states at the Fermi level are averaged over about 0.1 eV.", "A label such as Cu1 counts that element's sites, in the structure's order.", "The formation energy is relative to ferromagnetic fcc Ni, fcc Rh and fcc Cu.", "Our list of phases has no other structure of this formula, so none was compared."], "structure": {"cell": {"a": 4.172, "b": 5.132, "c": 8.737}, "sites": [["Ni", "2a", 0, 0, 0], ["Rh", "2b", 0.5, 0, 0.1622], ["Cu", "2a", 0, 0, 0.4961], ["Cu", "2b", 0.5, 0, 0.665], ["Cu", "4d", 0, 0.2461, 0.7493], ["Cu", "4e", 0.5, 0.2486, 0.9139]], "relaxed_in": "r²SCAN", "before_relaxation": {"source": "a calculated one from the Alexandria database", "space_group": "Amm2", "cell": {"a": 4.223, "b": 5.165, "c": 8.925}, "sites": [["Ni", "2a", 0, 0, 0], ["Rh", "2b", 0.5, 0, 0.1577], ["Cu", "2a", 0, 0, 0.4956], ["Cu", "2b", 0.5, 0, 0.6621], ["Cu", "4d", 0, 0.2472, 0.7485], ["Cu", "4e", 0.5, 0.2492, 0.9103]]}}, "values": {"formation_energy_eV_per_atom": 0.035, "energy_above_hull_meV_per_atom": 35, "cohesive_energy_eV_per_atom": 4.15, "band_gap_eV": 0.0, "states_at_fermi_level_per_eV_per_atom": 0.48, "unenhanced_sommerfeld_coefficient_mJ_per_K2_per_mol_of_atoms": 1.14, "density_g_per_cm3": 9.64, "volume_Å3_per_atom": 11.69, "magnetic_order": "none", "dimensions_of_bonding": 3, "is_polar": true, "nearest_neighbours_Å": {"Cu–Cu": 2.52, "Ni–Rh": 2.52, "Rh–Cu": 2.52}, "neighbours": {"Ni": "2 Rh at 2.52 Å and 10 Cu at 2.53 to 2.57 Å [anticuboctahedron]", "Rh": "10 Cu (2 at 2.52, 2 at 2.55 and 6 at 2.57 Å) and 2 Ni at 2.52 Å [anticuboctahedron]", "Cu1": "10 Cu (2 at 2.52, 2 at 2.55 and 6 at 2.56 Å) and 2 Ni at 2.57 Å [anticuboctahedron]", "Cu2": "10 Cu at 2.52 to 2.56 Å and 2 Rh at 2.57 Å [anticuboctahedron]", "Cu3": "8 Cu at 2.52 to 2.61 Å, 2 Ni at 2.53 and 2.54 Å and 2 Rh at 2.57 Å [anticuboctahedron]", "Cu4": "2 Rh at 2.52 and 2.55 Å, 8 Cu at 2.52 to 2.58 Å and 2 Ni at 2.56 Å [anticuboctahedron]"}, "lowest_mixture_of_other_formulas": [{"formula": "Cu", "share_of_atoms": 0.75}, {"formula": "Ni4Rh", "space_group": "I4/m", "share_of_atoms": 0.156, "formation_energy_eV_per_atom": -0.002, "structure_is_from": "Alexandria"}, {"formula": "Rh", "share_of_atoms": 0.094}], "energy_above_that_mixture_meV_per_atom": 35}, "notes_on_the_results": {"notes": ["No lower state came from starting with parallel or opposed spins."]}, "run_times": {"relaxation_and_ground_state": ["The learned potential PET-OMat, first guess at the structure, which DFT may not use (8 atoms): 11 s on 4 vCPUs (AMD EPYC).", "r²SCAN single point, 8 runs (8 atoms): from 14 s (360 k-points, light settings) to 43 s (336 k-points, spin-polarised, light settings) on 4 vCPUs (AMD EPYC), summing to 3.5 min.", "r²SCAN single point, 5 runs (16 atoms, spin-polarised, light settings): from 24 s (180 k-points) to 45 s (168 k-points) on 16 vCPUs (AMD EPYC), summing to 2.6 min.", "r²SCAN relaxation, 2 runs (8 atoms): 14 s (420 k-points, 5 steps) and 18 s (1,000 k-points, 4 steps) on 16 vCPUs (AMD EPYC).", "r²SCAN single point with band energies (8 atoms, 504 k-points, bands at 382 k-points): 19 s on 16 vCPUs (AMD EPYC).", "Together these used 71 vCPU-minutes."]}}